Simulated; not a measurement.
{"formula": "YRuIrP2", "space_group": "I-4m2", "property": "electric field gradients and quadrupole couplings", "method": {"name": "r²SCAN", "program": "dft", "known_error": "These runs use's own PAW data, which differ from the ground state's."}, "notes": ["The gradients are for atoms at rest. Vzz is the tensor's principal value of largest size. A coupling is the size of eQVzz/h, for the isotope's tabulated quadrupole moment Q (Stone, IAEA, INDC(NDS)-0833, 2021).", "Spin–orbit coupling is left out, which can move the gradients at and beside Ir. In our tests it moved some heavy elements' by next to nothing, and Bi's in Bi₂Se₃ by over half."], "caution": "Some of these results are doubtful; see the notes after them.", "values": {"sites": {"Y": {"Vzz_1e21_V_per_m2": -2.65, "asymmetry": 0.0}, "Ru": {"Vzz_1e21_V_per_m2": -1.42, "asymmetry": 0.0, "isotope": "101Ru", "quadrupole_coupling_size_MHz": 15.8, "highest_NQR_line_MHz": 4.74}, "Ir": {"Vzz_1e21_V_per_m2": 1.09, "asymmetry": 0.0, "Vzz_axis": "along c", "isotope": "191Ir", "quadrupole_coupling_size_MHz": 21.5, "highest_NQR_line_MHz": 10.7}, "P": {"Vzz_1e21_V_per_m2": 3.81, "asymmetry": 0.58}}}, "structure": {"cell": {"a": 4.001, "c": 9.678}, "sites": [["Y", "2a", 0, 0, 0], ["Ru", "2c", 0, 0.5, 0.25], ["Ir", "2d", 0, 0.5, 0.75], ["P", "4e", 0, 0, 0.3817]], "relaxed_in": "r²SCAN", "starting_structure": "a calculated one from the Alexandria database"}, "ground_state": {"method": "r²SCAN", "program": "dft", "energy_above_hull_meV_per_atom": 75, "magnetic_order": "none"}, "notes_on_the_results": {"notes": ["By Löwdin's projections in the DFT code, Ir's d orbitals hold 8.12 electrons, and dxy + dx²−y² − (dxz + dyz)/2 − dz² is −0.12, with z along the axis of Vzz. These counts move charge from anions to cations, so they compare only between sites with like neighbours, and to about 0.03 electron. A positive imbalance makes Vzz more positive, but uneven p orbitals, which aren't counted, often outweigh it.", "The gradient at Ir is less sure than the known error says.", "At Y, Ru and P, a coarser mesh of k-points may change the gradient by up to a quarter, or by 0.04 × 10²¹ V/m² where it is small."]}, "run_times": {"this_property": ["r²SCAN single point with electric field gradients (5 atoms, 4,800 k-points): 83 s on 4 vCPUs (Intel Xeon).", "r²SCAN single point with electric field gradients on a coarser k-mesh as a check (5 atoms, 3,087 k-points): 20 s on 4 vCPUs (Intel Xeon).", "r²SCAN single point (5 atoms, 1,125 k-points): 14 s on 4 vCPUs (AMD EPYC).", "Together these used 7.8 vCPU-minutes."]}}